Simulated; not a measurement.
{"formula": "Mg3Ni2Ag", "space_group": "P4/mmm", "property": "plasma frequency and Fermi velocity", "method": {"name": "r²SCAN", "program": "The DFT code and BoltzTraP2 26.3.1", "known_error": "In our tests on 28 metals, its plasma frequencies missed the measured ones by 13% in the median and were mostly too high, most of all in the magnets Fe and FeSn, at 1.7 and 2.6 times the measured."}, "notes": ["BoltzTraP2 interpolated the bands from 540 irreducible k-points. The sums over the Fermi surface are at 300 K, without spin–orbit coupling. The plasma frequency is Drude's, unscreened. All electrons are taken to have one mean free path λ, which isn't calculated. Correlations that make electrons heavier are left out.", "These are the figures of the magnetic order that is given, and can change much with that order."], "caution": "The crystal's structure or ground state is in some doubt; see the notes after the results.", "structure": {"cell": {"a": 3.016, "c": 10.026}, "sites": [["Mg", "1a", 0, 0, 0], ["Mg", "2g", 0, 0, 0.3051], ["Ni", "2h", 0.5, 0.5, 0.1511], ["Ag", "1d", 0.5, 0.5, 0.5]], "relaxed_in": "r²SCAN", "starting_structure": "a calculated one from the Alexandria database"}, "values": {"plasma_frequency_eV": 5.85, "rms_fermi_velocity_1e5_m_per_s": 7.89, "resistivity_times_mean_free_path_1e-16_ohm_m2": 12.1, "lowest_plasma_frequency_eV": 5.64, "highest_plasma_frequency_eV": 6.23, "resistivity_times_mean_free_path_along_best_axis_1e-16_ohm_m2": 11.7, "resistivity_times_mean_free_path_along_worst_axis_1e-16_ohm_m2": 12.3}, "ground_state": {"method": "r²SCAN", "program": "dft", "energy_above_hull_meV_per_atom": 48, "magnetic_order": "antiferromagnetic", "kind_of_order_is_decided_in_this_method": false}, "notes_on_the_results": {"notes": ["The plasma frequency is 5.64 eV in the ab plane and 6.23 along c, with a root mean square of 5.85. On their own k-mesh, these sums have 0.32 states per eV and atom at the Fermi level.", "The resistivity times λ is 12.3 × 10⁻¹⁶ Ω m² in the ab plane and 11.7 along c, with a harmonic mean of 12.1.", "The remaining notes are on the crystal's structure and ground state.", "The magnetic order is undecided, since the lowest states are too close to rank with confidence. DFT often gives a metal weak moments that the real one lacks, so this one's may not be real."]}, "run_times": {"this_property": ["r²SCAN single point with band energies (6 atoms, 972 k-points, bands at 90 k-points, spin-polarised): 33 s on 4 vCPUs (AMD EPYC).", "r²SCAN single point with band energies, 4 runs (6 atoms, 972 k-points, spin-polarised): from 13 s (bands at 225 k-points) to 27 s (bands at 540 k-points) on 16 vCPUs (AMD EPYC), summing to 82 s.", "BoltzTraP2, band interpolation and Boltzmann transport, 3 runs (6 atoms, 14 bands): from 31 s (90 irreducible k-points) to 33 s (540 irreducible k-points) on 4 vCPUs (AMD EPYC), summing to 96 s.", "Together these used 30 vCPU-minutes."]}}